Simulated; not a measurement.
{"material": "amorphous SiO₂/largely crystalline HfO₂ with an oxide layer of 75% Rb and 25% Ta", "family": "dipole layers between amorphous silica and largely crystalline hafnia", "design": {"dopant": "Ta", "codopant": "Rb", "share": 75}, "added_cations_1e14_per_cm2": {"Rb": 5.44, "Ta": 1.81}, "method": "Learned potentials made this structure. NEP89 quenched the two films, and PET-MAD relaxed them, and then, with every mass set to 25 u, melted the middle of the stack at 5000 K, held it at 3200 K for 4.5 ps, cooled it to 1400 K in 9 ps and then to 100 K, and relaxed it. r²SCAN at 500 eV (PAW, Γ point, dipole correction) then relaxed it for up to 12 steps, towards 0.12 eV/Å. Atoms tagged 0 stayed where the potentials put them, and those tagged 2 moved as one body. The undoped stacks' and crystalline oxides' values were calculated beforehand in the DFT code, with the same PAW files. A threshold shift is the vacuum step of a blank, which is the same stack with a layer of HfO₂, less this stack's.", "check_against_measurements": "This method missed its check: for six elements, differences between mean shifts were 0.32 V off, where 0.25 was allowed and predicting no change gives 0.44. That supports a large change's direction, and not its size. The other quantities are unchecked. No measured shift was compared for Rb.", "limits": "There is no silicon channel, gate metal or fixed charge, and the layer was put at the interface by hand. The potentials have no explicit long-range electrostatics. PET-MAD's energies favour large dipoles more than r²SCAN's do, so it probably exaggerates differences between layers. The slab's free faces can set its gap. The melt's height is fixed by an assumed volume for each oxide, which the added thickness mostly repeats.", "note": "This is one small glass. Its step scatters from glass to glass by 0.6 to 1.2 V, depending on the layer, so only the mean of many is a prediction. A state's shares are as the DFT code divides it among the atoms, and another division would give other shares.", "zero_of_the_shifts": "The blank only adds HfO₂ to HfO₂, which should shift nothing, yet its vacuum step lies 0.26 ± 0.05 V from that of the stack with no layer, for an unknown cause. So the zero of these shifts is unsure by about that much, and those from the blank were mostly more negative than the measured ones.", "threshold_shift_of_all_cells_V": {"mean": -1.514, "standard_error": 0.102, "cells": 122, "mean_from_the_stack_with_no_layer": -1.242}, "r2SCAN": {"vacuum_step_hafnia_less_silica_eV": -0.066, "slab_gap_eV": 3.878, "highest_filled_state_shares": {"O": 0.93, "Si": 0.0, "Hf": 0.05, "Ta": 0.0, "Rb": 0.01}, "lowest_empty_state_shares": {"O": 0.7, "Si": 0.26, "Hf": 0.01, "Ta": 0.01, "Rb": 0.04}, "threshold_shift_V": -1.795, "largest_force_left_eV_per_angstrom": 0.088, "dopants": {"Rb": {"effective_coordination_number": 5.77, "oxygen_bond_angstrom": 2.922, "share_of_its_oxygens_on_Si": 0.38, "share_of_its_oxygens_on_Hf": 0.58}, "Ta": {"effective_coordination_number": 4.95, "oxygen_bond_angstrom": 1.944, "share_of_its_oxygens_on_Si": 0.09, "share_of_its_oxygens_on_Hf": 0.82}}, "Si_O_Si_bridges": 46, "oxygens_on_one_Si": 4, "O_O_bonds": 0}, "structure_from_the_learned_potentials": {"cell_angstrom": [10.5, 10.5, 29.0], "elements": "O O O O Si O Si O O O O O Si O O Si Si Si O Si Si O O O Si O Si O O Si O O O Si O O O O O Si Si O O Si O O O O O Si Si O O O O O O Si Si O Si O O O Si Si O O Si O O Si O Hf Hf O O O O O O O O O O O O Hf O O Hf Hf O O O Hf Hf O O Hf O Hf Hf O Hf Hf Hf Hf O O Hf O Hf O O O O O O O O O O Hf O O O O Hf Hf Hf Hf O O O O Hf O Hf O O Hf O O Ta O O Rb O Rb Rb Rb O Rb O O Ta O O Rb", "tags": "0100111100100001010001101111000100100000111011001000101111110001101011012121122222111221122212221112111211211122221211112111212221121222222121111111111111111111", "positions_angstrom": [[7.958, 3.794, 7.392], [6.012, 8.613, 9.887], [5.118, 6.359, 5.091], [9.864, 5.05, 5.841], [2.896, 9.69, 9.305], [0.776, 2.737, 9.527], [3.096, 4.503, 10.823], [6.442, 2.321, 11.49], [9.252, 0.925, 7.543], [0.346, 1.408, 5.41], [2.098, 3.895, 11.864], [6.62, 9.999, 7.405], [1.799, 3.466, 8.354], [5.679, 4.941, 7.18], [5.818, 0.955, 5.232], [9.698, 7.701, 12.013], [1.825, 1.175, 6.087], [5.929, 8.806, 11.527], [1.164, 7.209, 6.298], [4.845, 2.131, 5.783], [5.746, 4.946, 5.548], [6.456, 3.805, 9.443], [6.712, 10.185, 11.868], [1.703, 10.051, 6.093], [0.926, 1.239, 10.211], [4.592, 8.962, 12.446], [7.285, 6.18, 12.778], [7.206, 4.899, 11.73], [5.318, 7.782, 7.421], [0.31, 5.913, 6.872], [3.46, 8.271, 5.746], [2.802, 6.136, 10.688], [8.858, 8.914, 8.572], [5.643, 9.071, 8.354], [8.735, 1.316, 12.042], [2.117, 8.838, 8.172], [7.311, 4.863, 5.083], [4.976, 3.59, 5.031], [1.847, 2.175, 7.375], [2.095, 8.552, 6.573], [9.705, 7.618, 9.112], [8.876, 6.668, 12.994], [7.72, 0.691, 9.68], [9.296, 1.217, 5.913], [6.646, 5.692, 14.14], [3.061, 3.916, 9.255], [4.357, 10.012, 8.672], [9.771, 6.56, 7.898], [9.02, 7.286, 10.56], [6.4, 3.652, 7.864], [5.002, 7.804, 5.821], [8.697, 2.614, 5.337], [0.751, 7.502, 9.552], [8.28, 0.032, 5.364], [10.306, 0.188, 9.7], [2.73, 8.735, 10.617], [4.662, 4.36, 11.301], [8.956, 0.036, 8.837], [7.372, 1.011, 11.245], [0.792, 7.263, 12.042], [6.719, 10.214, 5.768], [3.318, 1.574, 5.51], [5.481, 2.404, 7.293], [0.732, 1.069, 11.828], [9.949, 0.391, 12.693], [8.514, 4.124, 5.895], [2.349, 0.646, 9.728], [6.064, 8.851, 5.143], [6.154, 3.856, 11.02], [6.62, 7.486, 12.127], [1.253, 4.799, 7.605], [1.819, 7.398, 10.747], [6.32, 2.407, 22.145], [3.845, 9.257, 19.698], [7.784, 2.404, 23.538], [10.492, 5.863, 18.269], [8.69, 3.635, 18.294], [1.067, 5.907, 22.148], [1.067, 9.412, 22.145], [1.07, 2.41, 22.155], [9.042, 9.42, 21.947], [3.831, 7.661, 23.904], [0.198, 9.641, 18.056], [4.966, 2.514, 18.284], [6.306, 1.132, 16.692], [6.637, 4.153, 23.967], [3.794, 9.421, 21.948], [6.412, 7.403, 18.542], [2.415, 0.955, 19.838], [3.829, 4.159, 23.915], [5.207, 7.655, 22.438], [7.789, 5.904, 23.537], [6.645, 4.264, 16.716], [1.392, 7.66, 23.957], [9.045, 2.408, 21.956], [5.201, 0.657, 22.437], [5.567, 5.677, 15.826], [0.147, 2.142, 18.318], [3.049, 9.711, 17.968], [10.451, 0.66, 22.44], [0.953, 4.23, 16.107], [1.608, 0.593, 18.088], [9.544, 9.43, 19.622], [6.642, 7.655, 23.963], [0.764, 4.073, 17.941], [4.533, 2.061, 16.213], [7.789, 9.409, 23.534], [3.684, 2.51, 19.86], [7.217, 2.37, 19.742], [10.188, 0.76, 20.383], [2.539, 5.907, 23.534], [6.316, 9.406, 22.148], [2.538, 2.408, 23.542], [9.077, 4.159, 23.911], [4.991, 4.16, 20.324], [1.385, 0.657, 23.966], [2.675, 1.835, 16.942], [10.354, 7.672, 20.392], [2.694, 7.548, 19.547], [4.96, 0.704, 20.255], [9.076, 0.657, 23.912], [5.097, 7.533, 20.294], [2.525, 4.181, 19.197], [3.7, 5.898, 19.776], [6.634, 0.657, 23.963], [8.263, 0.322, 18.799], [3.827, 0.66, 23.911], [1.388, 4.161, 23.969], [10.454, 7.66, 22.435], [6.342, 0.739, 18.625], [9.273, 6.089, 19.751], [10.453, 4.157, 22.443], [7.291, 5.705, 19.458], [9.044, 5.91, 21.951], [9.081, 7.661, 23.904], [3.796, 5.905, 21.951], [2.538, 9.412, 23.532], [3.794, 2.412, 21.956], [5.201, 4.154, 22.442], [4.901, 5.843, 18.124], [6.318, 5.903, 22.152], [6.577, 4.032, 18.634], [8.29, 7.949, 18.995], [5.648, 9.314, 18.572], [3.951, 9.094, 14.279], [9.624, 9.288, 12.308], [10.045, 0.646, 14.227], [2.232, 5.626, 14.084], [6.707, 7.145, 16.651], [1.617, 7.602, 16.896], [8.407, 9.479, 15.888], [9.911, 4.249, 11.312], [2.197, 8.955, 14.226], [1.936, 2.131, 14.104], [4.385, 7.46, 15.142], [4.403, 3.874, 15.416], [9.17, 2.375, 19.711], [10.069, 4.058, 20.329], [4.27, 0.363, 14.949], [8.734, 2.873, 15.541]]}, "structure_after_r2SCAN": {"cell_angstrom": [10.5, 10.5, 29.0], "elements": "O O O O Si O Si O O O O O Si O O Si Si Si O Si Si O O O Si O Si O O Si O O O Si O O O O O Si Si O O Si O O O O O Si Si O O O O O O Si Si O Si O O O Si Si O O Si O O Si O Hf Hf O O O O O O O O O O O O Hf O O Hf Hf O O O Hf Hf O O Hf O Hf Hf O Hf Hf Hf Hf O O Hf O Hf O O O O O O O O O O Hf O O O O Hf Hf Hf Hf O O O O Hf O Hf O O Hf O O Ta O O Rb O Rb Rb Rb O Rb O O Ta O O Rb", "tags": "0100111100100001010001101111000100100000111011001000101111110001101011012121122222111221122212221112111211211122221211112111212221121222222121111111111111111111", "positions_angstrom": [[7.958, 3.794, 7.392], [6.045, 8.609, 9.864], [5.118, 6.359, 5.091], [9.864, 5.05, 5.841], [2.907, 9.682, 9.305], [0.787, 2.758, 9.535], [3.21, 4.471, 10.778], [6.532, 2.294, 11.528], [9.252, 0.925, 7.543], [0.346, 1.408, 5.41], [2.281, 3.813, 11.849], [6.62, 9.999, 7.405], [1.799, 3.466, 8.354], [5.679, 4.941, 7.18], [5.818, 0.955, 5.232], [9.82, 7.68, 12.003], [1.825, 1.175, 6.087], [6.02, 8.754, 11.507], [1.164, 7.209, 6.298], [4.845, 2.131, 5.783], [5.746, 4.946, 5.548], [6.482, 3.715, 9.433], [6.811, 10.126, 11.859], [1.703, 10.051, 6.093], [0.968, 1.246, 10.179], [4.708, 8.879, 12.448], [7.43, 6.136, 12.688], [7.374, 4.856, 11.632], [5.318, 7.782, 7.421], [0.31, 5.913, 6.872], [3.46, 8.271, 5.746], [2.882, 6.098, 10.64], [8.858, 8.914, 8.572], [5.643, 9.071, 8.354], [8.815, 1.254, 12.123], [2.117, 8.838, 8.172], [7.311, 4.863, 5.083], [4.976, 3.59, 5.031], [1.847, 2.175, 7.375], [2.095, 8.552, 6.573], [9.746, 7.622, 9.111], [9.0, 6.64, 12.962], [7.803, 0.71, 9.719], [9.296, 1.217, 5.913], [6.8, 5.623, 14.027], [3.103, 3.89, 9.213], [4.357, 10.012, 8.672], [9.771, 6.56, 7.898], [9.095, 7.324, 10.566], [6.4, 3.652, 7.864], [5.002, 7.804, 5.821], [8.697, 2.614, 5.337], [0.803, 7.447, 9.527], [8.28, 0.032, 5.364], [10.374, 0.17, 9.658], [2.766, 8.716, 10.605], [4.781, 4.372, 11.262], [8.992, 0.032, 8.844], [7.462, 0.979, 11.296], [0.902, 7.219, 12.031], [6.719, 10.214, 5.768], [3.318, 1.574, 5.51], [5.481, 2.404, 7.293], [0.806, 1.083, 11.789], [10.091, 0.361, 12.697], [8.514, 4.124, 5.895], [2.387, 0.653, 9.699], [6.064, 8.851, 5.143], [6.265, 3.821, 11.013], [6.738, 7.42, 12.025], [1.253, 4.799, 7.605], [1.888, 7.351, 10.716], [7.076, 2.36, 22.022], [4.567, 9.247, 19.592], [8.541, 2.357, 23.414], [11.198, 5.789, 18.153], [9.405, 3.614, 18.2], [1.823, 5.86, 22.025], [1.824, 9.364, 22.022], [1.826, 2.363, 22.031], [9.799, 9.373, 21.824], [4.587, 7.614, 23.781], [0.882, 9.565, 17.987], [5.677, 2.469, 18.201], [6.972, 1.11, 16.578], [7.393, 4.106, 23.844], [4.55, 9.374, 21.825], [7.107, 7.38, 18.441], [3.195, 0.818, 19.811], [4.586, 4.112, 23.791], [5.963, 7.608, 22.315], [8.546, 5.857, 23.413], [7.276, 4.269, 16.632], [2.148, 7.613, 23.834], [9.802, 2.361, 21.832], [5.957, 0.61, 22.314], [6.059, 5.655, 15.886], [0.811, 2.069, 18.202], [3.743, 9.664, 17.856], [11.207, 0.613, 22.316], [1.505, 4.096, 15.968], [2.279, 0.508, 18.104], [10.227, 9.368, 19.553], [7.399, 7.608, 23.84], [1.431, 3.985, 17.822], [5.143, 2.028, 16.182], [8.546, 9.362, 23.41], [4.38, 2.467, 19.754], [7.937, 2.34, 19.639], [10.961, 0.707, 20.249], [3.296, 5.86, 23.41], [7.073, 9.359, 22.025], [3.294, 2.361, 23.419], [9.833, 4.112, 23.788], [5.721, 4.114, 20.195], [2.142, 0.61, 23.843], [3.317, 1.84, 17.016], [11.062, 7.613, 20.263], [3.408, 7.534, 19.51], [5.721, 0.669, 20.145], [9.833, 0.61, 23.789], [5.828, 7.495, 20.175], [3.226, 4.134, 19.116], [4.374, 5.868, 19.702], [7.39, 0.61, 23.84], [8.974, 0.3, 18.736], [4.584, 0.613, 23.787], [2.145, 4.114, 23.846], [11.211, 7.613, 22.312], [7.057, 0.705, 18.507], [9.984, 6.036, 19.631], [11.21, 4.11, 22.32], [7.993, 5.675, 19.328], [9.8, 5.863, 21.828], [9.838, 7.614, 23.781], [4.553, 5.858, 21.828], [3.295, 9.365, 23.409], [4.551, 2.365, 21.833], [5.958, 4.106, 22.319], [5.533, 5.846, 18.02], [7.074, 5.856, 22.029], [7.287, 3.991, 18.553], [8.995, 7.912, 18.849], [6.364, 9.291, 18.449], [4.336, 9.086, 14.355], [9.771, 9.264, 12.314], [10.342, 0.603, 14.211], [2.877, 5.484, 14.033], [7.322, 7.106, 16.531], [2.298, 7.524, 16.882], [9.125, 9.287, 15.923], [10.126, 4.006, 11.843], [2.578, 9.041, 14.431], [2.343, 1.888, 14.121], [4.813, 7.467, 15.204], [4.933, 3.84, 15.451], [9.879, 2.308, 19.616], [10.814, 3.999, 20.201], [4.781, 0.354, 14.926], [9.264, 2.797, 15.538]]}, "run_times": ["melt and quench of 2 cells with the learned potential PET-MAD, 64 runs (160 atoms): 2,483 to 6,581 s each on 4 vCPUs (AMD EPYC, Intel Xeon).", "r²SCAN relaxation, 122 runs (160 atoms): 119 to 1,539 s each on 16 vCPUs (AMD EPYC, Intel Xeon).", "HSE06 single point, 3 runs (160 atoms): 380 to 467 s each on 16 vCPUs (AMD EPYC)."]}